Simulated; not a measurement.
{"property": "binding energies and charge levels of a defect pair", "host": "fluorite CaF₂", "formula": "CaF2", "space_group": "Fm-3m", "defect": "Y on a site of Ca next to a vacancy of Ca", "symbol": "Y_Ca–v_Ca", "method": "The defects' values and the gaps are calculated by DFT, and not measured. The main ones are the hybrid HSE06's, with PBE0's and r²SCAN's beside them where those were obtained. The program is the DFT code, a plane-wave PAW code, at 420 eV, with one mean-value k-point in each supercell. In every functional the cell is held at r²SCAN's lattice, and the host's sites and the distances between them are r²SCAN's. At each charge r²SCAN relaxed many starts in the small cell (sites, bonds made or broken, spins and random moves), and the best of those in the main cell. HSE06 then relaxed the best few at the charges that might be stable, with further starts where a carrier might settle on one atom. PBE0, whose gap is wider, relaxed HSE06's lowest states again. Charged cells have Kumagai and Oba's correction (Phys. Rev. B 89, 195205), by our own code, with the static permittivity. Band edges are the perfect crystal's in the same functional, a hybrid's from a coarse mesh plus r²SCAN's change to a fine one, and they aren't shifted to the measured gap. As a check of the size, r²SCAN's lowest structures were relaxed again in the large cell. There is no spin–orbit coupling, dispersion term or vibrational energy. Each run's spin is collinear and fixed. Open shells with no net spin were tried only on dangling bonds in a covalent crystal, or where some moments had turned over by themselves. Holes on separate anions were mostly tried only with parallel spins, so their net spin is undecided.", "known_error": "Against 60 measured levels of pairs, most of them in Si and none a deep one in an oxide, this method's HSE06 missed by 0.09 eV on average and by at most 0.42, so close levels or spins may be in the wrong order, and 14 of the 60 came out metastable or at or beyond a band's edge. Against 18 measured binding energies HSE06 missed by 0.21 eV on average and by at most 0.74, nearly always binding too strongly. Other functionals' values weren't checked against measurements. Levels in wide-gap oxides and nitrides are probably less sure, since they move with the share of exact exchange. The large cell moved about 95% of r²SCAN's levels and bindings by 0.09 eV or less, though it tends to move a layered host's further. Searching 61 defects again, with three times the random moves, found a lower state in HSE06 for 5 of them, by 0.2 to 0.5 eV, and at 7 of 183 stable charges.", "definitions": "The two parts are nearest neighbours of their kinds of site, and an interstitial lies beside its partner or on an atom beside it. A binding energy is the separate parts' energy less the pair's, so it's positive where they attract. At a fixed charge the parts share it in the cheapest way that their counted states allow, which may leave a hole (h⁺) or an electron (e⁻) to the crystal. At a given Fermi level each has its own stable charge, and electrons come and go at that level. A neutral defect is the lowest of its neutral state and its charged ones with their carriers given to the crystal, at the band's edge or self-trapped. Each charge has the lowest sites, shape and spin that were found for it, so a level may join states on unlike sites. Levels are thermodynamic. Stable charges, structures and unlabelled values are HSE06's. A level at or just beyond an edge is of a localised state, and may lie inside the real gap, above all where HSE06's is too narrow. Another functional's values are for the same charges, from its own valence band, and may lie outside its own gap. They're left out where no such state was obtained in it, or its lowest isn't counted. A state isn't counted if a carrier has over 30% of its weight spread on the far half of the atoms, so shallow, hydrogen-like levels are missing, and such a donor or acceptor shows as charged across the gap. Nor is one in which the host breaks down at an extreme charge, by joining its anions with more holes than the parts bring or by further atoms leaving their sites, though most that have a milder charge's shape do count, as do most pairs with v_O at +2. Such states weren't searched in full. A state's energy is its cell's less the perfect cell's, with its electrons exchanged at the valence band's top and no reservoir for its atoms. Its nearest atoms are in Å from its middle. An atom's moment is the spin in its share of the cell, which can be a neighbour's dangling bond's. A small v is a vacancy.", "notes_with_values_in_HSE06_unless_they_name_another_method": ["Some of these results are doubtful; see the notes after them."], "band_gap_eV": {"HSE06": 9.45, "PBE0": 10.22, "r2SCAN": 8.03}, "binding_energies": {"at_fixed_charge": [{"reaction": "Y_Ca(+1) + v_Ca(0) → Y_Ca–v_Ca(+1)", "binding_eV": {"HSE06": 0.37, "PBE0": 0.37, "r2SCAN": 0.37, "r2SCAN_in_the_large_cell": 0.42}}, {"reaction": "Y_Ca(+1) + v_Ca(-1) → Y_Ca–v_Ca(0)", "binding_eV": {"HSE06": 0.74, "PBE0": 0.74, "r2SCAN": 0.65, "r2SCAN_in_the_large_cell": 0.62}}, {"reaction": "Y_Ca(+1) + v_Ca(-2) → Y_Ca–v_Ca(-1)", "binding_eV": {"HSE06": 1.05, "PBE0": 1.05, "r2SCAN": 1.12, "r2SCAN_in_the_large_cell": 1.05}}], "by_fermi_level_in_HSE06": [{"fermi_level": "the host's own trapped hole's", "reaction": "Y_Ca(+1) + v_Ca(+1) + e⁻ → Y_Ca–v_Ca(+1)", "binding_eV": {"HSE06": -0.35}}, {"fermi_level": "mid-gap", "reaction": "Y_Ca(+1) + v_Ca(-2) → Y_Ca–v_Ca(-1)", "binding_eV": {"HSE06": 1.05}}, {"fermi_level": "the conduction band's bottom", "reaction": "Y_Ca(-1) + v_Ca(-2) → Y_Ca–v_Ca(-1) + 2 e⁻", "binding_eV": {"HSE06": -0.24}}], "between_neutral_defects_in_HSE06": {"binding_eV": {"HSE06": 7.98}, "with_their_carriers_in_the_crystal": []}}, "stable_charges_in_HSE06": [1, 0, -1], "charge_transition_levels": [{"transition": "(+1/0)", "above_valence_band_eV": {"HSE06": 1.27, "PBE0": 1.67, "r2SCAN": 0.15, "r2SCAN_in_the_large_cell": 0.16}, "below_conduction_band_in_HSE06_eV": 8.18}, {"transition": "(0/-1)", "above_valence_band_eV": {"HSE06": 1.53, "PBE0": 1.92, "r2SCAN": 0.53, "r2SCAN_in_the_large_cell": 0.56}, "below_conduction_band_in_HSE06_eV": 7.92}], "levels_at_or_just_beyond_an_edge_in_HSE06": [{"transition": "(-1/-3)", "above_valence_band_eV": {"HSE06": 9.54, "PBE0": 9.94, "r2SCAN": 8.42, "r2SCAN_in_the_large_cell": 8.43}, "below_conduction_band_in_HSE06_eV": -0.09, "below_conduction_band_in_PBE0_eV": 0.27}], "parts_alone": {"Y_Ca": {"stable_charges_in_HSE06": [1, -1], "charge_transition_levels": [{"transition": "(+1/-1)", "above_valence_band_eV": {"HSE06": 8.8, "PBE0": 9.2, "r2SCAN": 7.65, "r2SCAN_in_the_large_cell": 7.65}, "below_conduction_band_in_HSE06_eV": 0.65}], "levels_of_metastable_charges_between": [{"transition": "(+1/0)", "above_valence_band_eV": {"HSE06": 8.88, "PBE0": 9.28, "r2SCAN": 7.65, "r2SCAN_in_the_large_cell": 7.66}, "below_conduction_band_in_HSE06_eV": 0.57}, {"transition": "(0/-1)", "above_valence_band_eV": {"HSE06": 8.73, "PBE0": 9.12, "r2SCAN": 7.64, "r2SCAN_in_the_large_cell": 7.64}, "below_conduction_band_in_HSE06_eV": 0.72}]}, "v_Ca": {"stable_charges_in_HSE06": [1, 0, -1, -2], "charge_transition_levels": [{"transition": "(+1/0)", "above_valence_band_eV": {"HSE06": 1.12, "r2SCAN": 0.13}, "below_conduction_band_in_HSE06_eV": 8.33}, {"transition": "(0/-1)", "above_valence_band_eV": {"HSE06": 1.64, "PBE0": 2.04, "r2SCAN": 0.42, "r2SCAN_in_the_large_cell": 0.37}, "below_conduction_band_in_HSE06_eV": 7.81}, {"transition": "(-1/-2)", "above_valence_band_eV": {"HSE06": 1.84, "PBE0": 2.23, "r2SCAN": 1.0, "r2SCAN_in_the_large_cell": 0.99}, "below_conduction_band_in_HSE06_eV": 7.61}]}}, "states": [{"method": "HSE06", "charge": 1, "stable_for_fermi_levels_eV": [0.0, 1.27], "net_spin_μB": 0, "structure": "One F lies between the sites, with 1 F at 1.41 Å. One F lies between the sites, with 1 F at 1.41 Å and 1 Ca at 2.45 Å. One Y lies on an 8-fold site of Ca, with 8 F at 2.18 to 2.31 Å. A 4-fold site of F is empty, 1.39 Å from the F, 1.72 Å from the F and 5.89 Å from the Y. An 8-fold site of Ca is empty, 1.18 Å from the F, 1.80 Å from the F and 3.81 Å from the Y. A 4-fold site of F is empty, 2.11 Å from the F, 1.19 Å from the F and 5.89 Å from the Y.", "energy_eV": {"HSE06": -208.069}, "of_which_Kumagai_Oba_correction_eV": 0.065, "nearest_atoms": ["F 0.70 0.04 0.43", "F 0.56 1.23 -0.31", "Y -3.01 -3.02 -0.02", "F 1.15 -1.76 1.49", "F -1.84 -1.84 -1.45", "F -1.82 -1.86 1.40", "F -4.41 -1.74 1.28", "F -4.42 -1.74 -1.32", "F -1.74 -4.44 -1.32", "F -4.36 -4.36 1.29", "F -1.74 -4.44 1.27", "F -4.36 -4.35 -1.35", "F 1.05 1.05 3.74", "F 1.05 1.06 -3.84", "Ca 2.58 2.59 -0.04", "F 3.54 1.08 1.36", "Ca -0.45 2.47 2.74", "Ca 2.45 -0.45 -2.83", "F 3.54 1.06 -1.41", "Ca 2.47 -0.44 2.77", "F 1.06 3.56 -1.42", "F -1.73 1.16 1.45", "Ca -0.46 2.47 -2.85", "F 1.07 3.58 1.34", "F 1.16 -1.74 -1.55", "F -1.78 1.18 -1.59"], "next_state_found": {"method": "HSE06", "higher_by_eV": {"HSE06": 0.09}, "net_spin_μB": 0, "structure": "One F lies between the sites, with 1 F at 1.41 Å. One F lies between the sites, with 1 F at 1.41 Å and 1 Ca at 2.45 Å. One Y lies on an 8-fold site of Ca, with 8 F at 2.18 to 2.33 Å. A 4-fold site of F is empty, 1.42 Å from the F, 1.75 Å from the F and 5.90 Å from the Y. A 4-fold site of F is empty, 2.06 Å from the F, 1.16 Å from the F and 4.49 Å from the Y. An 8-fold site of Ca is empty, 1.15 Å from the F, 1.82 Å from the F and 3.82 Å from the Y."}}, {"method": "HSE06", "charge": 0, "stable_for_fermi_levels_eV": [1.27, 1.53], "net_spin_μB": 1, "structure": "One Y lies on an 8-fold site of Ca, with 8 F at 2.18 to 2.32 Å. An 8-fold site of Ca is empty, 3.80 Å from the Y. Its largest moments, in μB, are 0.54 on F and 0.45 on F.", "energy_eV": {"HSE06": -206.797}, "of_which_Kumagai_Oba_correction_eV": 0, "nearest_atoms": ["Y -1.35 -1.34 0.00", "F 2.63 2.62 0.84", "F -0.18 -0.17 -1.43", "F -0.17 -0.18 1.43", "F 2.69 2.69 -1.11", "F -2.75 -0.07 -1.30", "F -2.75 -0.06 1.31", "F -0.07 -2.75 -1.30", "F -0.07 -2.76 1.30", "F -2.70 -2.68 1.31", "F -2.69 -2.68 -1.32", "F 2.83 -0.16 -1.51", "F 2.84 -0.16 1.50", "F -0.16 2.85 1.50", "F -0.16 2.85 -1.53"], "next_state_found": {"method": "HSE06", "higher_by_eV": {"HSE06": 0.04}, "net_spin_μB": 1, "structure": "One Y lies on an 8-fold site of Ca, with 8 F at 2.18 to 2.34 Å. An 8-fold site of Ca is empty, 3.80 Å from the Y. Its largest moments, in μB, are 0.57 on F and 0.42 on F."}}, {"method": "HSE06", "charge": -1, "stable_for_fermi_levels_eV": [1.53, 9.45], "net_spin_μB": 0, "structure": "One Y lies on an 8-fold site of Ca, with 8 F at 2.18 to 2.31 Å. An 8-fold site of Ca is empty, 3.81 Å from the Y.", "energy_eV": {"HSE06": -205.265}, "of_which_Kumagai_Oba_correction_eV": 0.393, "nearest_atoms": ["Y -1.35 0.00 1.35", "F -0.18 -1.42 0.18", "F -0.18 1.44 0.18", "F -2.75 1.30 0.07", "F -0.07 1.30 2.75", "F -2.75 -1.29 0.06", "F -0.07 -1.30 2.75", "F -2.69 1.31 2.69", "F -2.69 -1.32 2.69", "F -0.15 -1.49 -2.82", "F 2.82 1.50 0.15", "F -0.15 1.50 -2.82", "F 2.83 -1.50 0.14", "F 2.85 1.49 -2.85", "F 2.85 -1.50 -2.84"]}, {"method": "HSE06", "charge": -2, "stable_for_fermi_levels_eV": null, "net_spin_μB": 1, "structure": "One Y lies on an 8-fold site of Ca, with 8 F at 2.26 to 2.43 Å. An 8-fold site of Ca is empty, 3.93 Å from the Y. Its largest moments, in μB, are 0.30 on Y.", "energy_eV": {"HSE06": -195.553}, "of_which_Kumagai_Oba_correction_eV": 1.103}, {"method": "HSE06", "charge": -3, "stable_for_fermi_levels_eV": null, "net_spin_μB": 0, "structure": "One F lies between the sites, with 8 F at 2.48 to 2.53 Å and 4 Ca at 2.51 to 2.62 Å. One Y lies on an 8-fold site of Ca, with 7 F at 2.20 to 2.59 Å. An 8-fold site of Ca is empty, 6.07 Å from the F and 3.80 Å from the Y. A 4-fold site of F is empty, 5.90 Å from the F and 2.20 Å from the Y. The two empty sites are 4.51 Å apart. Those two atoms are 4.77 Å apart.", "energy_eV": {"HSE06": -186.179}, "of_which_Kumagai_Oba_correction_eV": 2.076}], "search": {"charges_tried": [-5, -4, -3, -2, -1, 0, 1, 2, 3], "r2SCAN_relaxations_in_the_small_cell": 462, "r2SCAN_relaxations_in_the_main_cell": 68, "HSE06_relaxations": 42}, "host_crystal": {"lattice": "relaxed in r²SCAN", "primitive_cell_Å": ["2.7193 -2.7193 0.0000", "-2.7193 0.0000 -2.7193", "2.7193 2.7193 0.0000"], "atoms_Å": ["Ca 0.0000 0.0000 0.0000", "F 1.3596 -1.3596 -1.3596", "F 1.3596 1.3596 -1.3596"], "static_permittivity_in_r2SCAN_xx_yy_zz": [7.2, 7.2, 7.2], "supercells": {"small": {"atoms": 72, "nearest_image_Å": 10.2}, "main": {"atoms": 120, "nearest_image_Å": 12.8, "matrix": [[-4, -3, -1], [-2, 2, 1], [-2, -3, -4]], "k_point": [0.23, -0.23, 0.25]}, "large": {"atoms": 240, "nearest_image_Å": 16.3}}}, "notes_on_the_results": {"notes_with_values_in_HSE06_unless_they_name_another_method": ["Y_Ca–v_Ca(+1) has more of the host's atoms off their sites than at -1, so its further carriers may be held by the rearranged host as much as by the defect.", "Y_Ca–v_Ca(-3) has more of the host's atoms off their sites than at -1, so its further carriers may be held by the rearranged host as much as by the defect.", "Y_Ca–v_Ca(+2) has a state in which atoms of the host have joined or left their sites to take the further holes, which isn't counted. It would lie under the less positive charges for a Fermi level below 0.57 eV.", "Y_Ca(-1) has more of the host's atoms off their sites than at +1, so its further carriers may be held by the rearranged host as much as by the defect.", "v_Ca(+1) has more of the host's atoms off their sites than at -2, so its further carriers may be held by the rearranged host as much as by the defect.", "v_Ca(+1) wasn't searched in full, and its shape wasn't carried to further charges or to pairs, so a pair's binding against it may be too weak.", "v_Ca(0) has more of the host's atoms off their sites than at -2, so its further carriers may be held by the rearranged host as much as by the defect.", "v_Ca(+2) has a state in which atoms of the host have joined or left their sites to take the further holes, which isn't counted. It would lie under the less positive charges for a Fermi level below 0.76 eV.", "In HSE06 the host traps a hole by itself, 0.40 eV from the band's edge, so a further one that a defect holds no more than 0.05 eV deeper isn't counted."]}, "run_times": ["search of many r²SCAN relaxations, four at a time, in the small cell, 14 runs (71 to 72 atoms): 592 to 2,065 s each on 16 vCPUs (AMD EPYC, Intel Xeon).", "r²SCAN relaxation, in the main cell, 69 runs: 36 to 287 s each on 8 vCPUs (AMD EPYC, Intel Xeon).", "HSE06 band edges, in the primitive cell (3 atoms): 7 s on 32 vCPUs (AMD EPYC).", "r²SCAN band edges, in the primitive cell, 2 runs (3 atoms): 5 to 17 s each on 32 vCPUs (AMD EPYC).", "HSE06 relaxation, in the main cell, 43 runs: 5 to 24 s each on one H100.", "r²SCAN relaxation, in the large cell, 6 runs: 4 to 10 s each on one H100.", "PBE0 relaxation, in the main cell, 6 runs: 5 to 7 s each on one H100.", "PBE0 band edges, in the primitive cell (3 atoms): 6 s on 32 vCPUs (AMD EPYC)."]}